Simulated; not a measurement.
{"formula": "Rb2ThF6", "space_group": "P-62m", "property": "spin–orbit splittings at the band edges", "method": {"name": "r²SCAN with spin–orbit coupling", "program": "dft", "known_error": "In our tests on 11 semiconductors with no atom heavier than tellurium, r²SCAN's split-off energies were typically 5% under the measured ones (in Carrier and Wei, arXiv:cond-mat/0403409), while its gaps are usually too narrow, and its spin splittings have had only one test against measurement (Sakano et al., arXiv:1205.3005)."}, "notes": ["The bands, and so the gap, were made self-consistent with spin–orbit coupling, with no atom moved.", "Coordinates of k are in the reciprocal axes of the conventional cell.", "The remaining notes are on the crystal's structure and ground state.", "The gap of a halide in r²SCAN is typically 25 to 35% too narrow, by our tests."], "structure": {"cell": {"a": 6.854, "c": 3.837}, "sites": [["Rb", "2c", "1/3", "2/3", 0], ["Th", "1b", 0, 0, 0.5], ["F", "3f", 0.2201, 0, 0], ["F", "3g", 0.6657, 0, 0.5]], "relaxed_in": "r²SCAN", "starting_structure": "a measured one from the Crystallography Open Database"}, "values": {"r²SCAN_gap_without_the_coupling_eV": 7.12, "r²SCAN_gap_with_the_coupling_eV": 7.08, "valence_top_at": "near k = (0.33, 0.33, 0.37)", "conduction_bottom_at": "Γ", "valence_spin_splitting_meV": 34, "conduction_spin_splitting_meV": 0, "conduction_spin_splitting_coefficient_α_eV_Å": "under 0.05"}, "ground_state": {"method": "r²SCAN", "program": "dft", "energy_above_hull_meV_per_atom": 0, "magnetic_order": "none"}, "notes_on_the_results": {"notes": ["Without the coupling, neither edge is a threefold level that lies clear of the other bands, so no split-off energy is given.", "Spins at the valence edge: the band's two branches lie 34 meV apart. The edge is a valley away from the k-points at which time reversal makes them meet, so it has no linear coefficient. Of such points the band comes nearest to the edge at L, 70 meV lower, near which its branches part by 2αk, with α of 0.37 eV Å along [0 0 1] and next to nothing across it.", "Spins at the conduction edge: the band's two branches lie within 1 meV of each other. Near Γ they have no splitting that is linear in k, or one with a coefficient under 0.05 eV Å."]}, "run_times": {"this_property": ["r²SCAN+SOC single point with band energies (9 atoms, 96 k-points, with a search for the band edges over many further k-points): 12 s on 16 vCPUs (AMD EPYC)."]}}